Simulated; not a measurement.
{"formula": "Cs2As3", "space_group": "Fmmm", "property": "band gap under pressure", "method": {"name": "r²SCAN+rVV10, from cells of slightly less and more volume with the shape and atoms relaxed, at 0 K", "program": "dft", "known_error": "In our tests of r²SCAN on nine mostly stiff crystals without moments, the gap's dE/d ln V was on average 1.0 eV from the measured one and its dE/dP 7 meV per GPa, though a soft crystal's error per GPa can be many times that."}, "caution": "Some of these results are doubtful; see the notes after them.", "structure": {"cell": {"a": 9.569, "b": 10.469, "c": 15.51}, "sites": [["Cs", "8f", 0.25, 0.25, 0.25], ["Cs", "8h", 0, 0.2275, 0], ["As", "8i", 0, 0, 0.3455], ["As", "16n", 0.2149, 0, 0.4233]], "relaxed_in": "r²SCAN+rVV10", "starting_structure": "a calculated one from the Materials Project"}, "values": {"gap_slope_with_pressure_meV_per_GPa": -5.3, "gap_slope_with_log_volume_eV": 0.08, "least_direct_gap_slope_with_log_volume_eV": 0.07, "hydrostatic_bulk_modulus_GPa": 14.5}, "ground_state": {"method": "r²SCAN+rVV10", "program": "dft", "energy_above_hull_meV_per_atom": 0, "band_gap_eV": 0.66, "magnetic_order": "none"}, "notes_on_the_results": {"notes": ["With 2% less and more volume (steps of 0.02 in ln V), and the shape and atoms relaxed, the pressure changes by +0.30 and −0.28 GPa, which is a bulk modulus of 14.5 GPa. Each 1% of volume changes a by 0.46%, b by 0.08% and c by 0.45%.", "The r²SCAN+rVV10 gap changes by −3 meV when squeezed and by 0 meV when stretched, so dE/d ln V is 0.08 eV and dE/dP is −5.3 meV per GPa. The two sides differ, so that slope is rough.", "The gap stays direct, so the least direct gap has nearly the same slope.", "Its elastic constants didn't settle whether the structure is mechanically stable, and these results are for it with its symmetry kept.", "A slope of under 1 eV in the volume is within the method's error, so even its sign is unsure.", "The remaining notes are on the crystal's structure and ground state.", "At its size, the gap in r²SCAN+rVV10 is typically 20 to 40% too narrow, by our tests, and can be under half the real one."]}, "run_times": {"this_property": ["r²SCAN+rVV10 relaxation in a fixed cell, 6 runs (10 atoms, 96 k-points): from 8 s (1 step) to 15 s (3 steps) on 16 vCPUs (AMD EPYC), summing to 68 s.", "r²SCAN+rVV10 single point with band energies (10 atoms, 75 k-points, bands at 19 k-points): 15 s on 4 vCPUs (AMD EPYC).", "r²SCAN+rVV10 single point with band energies, 2 runs (10 atoms, 75 k-points, bands at 37 k-points): 10 to 11 s each on 16 vCPUs (AMD EPYC).", "Together these used 25 vCPU-minutes."]}}